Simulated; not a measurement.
{"formula": "CaNi2Sn", "space_group": "R-3m", "property": "plasma frequency and Fermi velocity", "method": {"name": "r²SCAN", "program": "The DFT code and BoltzTraP2 26.3.1", "known_error": "In our tests on 28 metals, its plasma frequencies missed the measured ones by 13% in the median and were mostly too high, most of all in the magnets Fe and FeSn, at 1.7 and 2.6 times the measured."}, "notes": ["BoltzTraP2 interpolated the bands from 2000 irreducible k-points. The sums over the Fermi surface are at 300 K, without spin–orbit coupling. The plasma frequency is Drude's, unscreened. All electrons are taken to have one mean free path λ, which isn't calculated. Correlations that make electrons heavier are left out."], "values": {"plasma_frequency_eV": 5.39, "rms_fermi_velocity_1e5_m_per_s": 6.31, "resistivity_times_mean_free_path_1e-16_ohm_m2": 11.0, "lowest_plasma_frequency_eV": 2.91, "highest_plasma_frequency_eV": 6.27, "resistivity_times_mean_free_path_along_best_axis_1e-16_ohm_m2": 8.25, "resistivity_times_mean_free_path_along_worst_axis_1e-16_ohm_m2": 32.6}, "structure": {"cell": {"a": 4.322, "c": 14.687}, "sites": [["Ca", "3a", 0, 0, 0], ["Ni", "6c", 0, 0, 0.1888], ["Sn", "3b", 0, 0, 0.5]], "relaxed_in": "r²SCAN", "starting_structure": "a calculated one from the Alexandria database"}, "ground_state": {"method": "r²SCAN", "program": "dft", "energy_above_hull_meV_per_atom": 49, "magnetic_order": "none"}, "notes_on_the_results": {"notes": ["The plasma frequency is 6.27 eV in the ab plane and 2.91 along c, with a root mean square of 5.39. On their own k-mesh, these sums have 0.55 states per eV and atom at the Fermi level.", "The resistivity times λ is 8.25 × 10⁻¹⁶ Ω m² in the ab plane and 32.6 along c, with a harmonic mean of 11.0.", "The remaining notes are on the crystal's structure and ground state.", "Another structure of this formula, one from Alexandria in space group Pmma, lies 5 meV per atom below the crystal."]}, "run_times": {"this_property": ["r²SCAN single point with band energies, 6 runs (4 atoms, 675 k-points): from 13 s (bands at 146 k-points) to 17 s (bands at 320 k-points) on 4 vCPUs (AMD EPYC), summing to 87 s.", "r²SCAN single point with band energies (4 atoms, 675 k-points, bands at 2,000 k-points): 13 s on 16 vCPUs (AMD EPYC).", "BoltzTraP2, band interpolation and Boltzmann transport, 4 runs (4 atoms, 4 bands): from 8 s (146 irreducible k-points) to 23 s (2,000 irreducible k-points) on 4 vCPUs, summing to 52 s.", "Together these used 13 vCPU-minutes."]}}